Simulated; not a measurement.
{"formula": "Pb2CrO5", "space_group": "C2/m", "property": "orbital make-up of the electronic states", "method": {"name": "r²SCAN, with Löwdin's projections of the states", "program": "our DFT code", "known_error": "In our tests on 61 crystals, our DFT code and VASP agreed within 0.05 eV on a centre and 1 point on a share nine times in ten, but another choice of orbitals often changes a share by 10 to 60% of itself, and typically moves a centre by 0.1 eV, or by 0.3 for an early metal's d and 0.7 for a metal's p."}, "notes": ["Our DFT code projects the states on free atoms' orbitals, made orthogonal by Löwdin's method, and our own script averages over energy, so counts and shares are approximate.", "A shell's centre is the mean energy of the middle 80% of its filled states, over all its element's atoms, and its marks are the means around their 10% and 90% points. Its count includes its share of the bonds, so a formally empty shell has one too.", "What a shell has below the lowest energy that is counted, as in the 2s bands of N, O and F, is left out, so its count can be short.", "Energies are from the valence-band top, and states are counted down to −12 eV, or −17 for Pb 6s. A shell may have gaps between its marks, so its centre is a mean and needn't be a level. Weight in a distant band can pull a mark far out, and the centre too.", "The shares of the highest filled and the lowest empty state are means over any states that are degenerate with them. Those within 0.3 eV can differ, since a flatter band nearby can outweigh that state.", "The rest of the states lies in shells that aren't named, such as most elements' outer s, or in no orbital, as between the atoms. Most metals' empty p shells aren't projected on, so their neighbours' counts and shares take in part of that weight.", "These states are calculated without spin–orbit coupling, which would split Pb 6p.", "The remaining notes are on the crystal's structure and ground state.", "The gap in r²SCAN is typically 20 to 30% too narrow, by our tests."], "values": {"filled_shells": {"Pb 6s": {"electrons_per_atom": 1.8, "centre_eV": -5.38, "lower_mark_eV": -7.3, "upper_mark_eV": -0.6}, "Pb 6p": {"electrons_per_atom": 0.9, "centre_eV": -2.85, "lower_mark_eV": -5.1, "upper_mark_eV": -0.6}, "Cr 3d": {"electrons_per_atom": 3.9, "centre_eV": -4.42, "lower_mark_eV": -5.3, "upper_mark_eV": -3.2}, "O 2p": {"electrons_per_atom": 4.7, "centre_eV": -2.77, "lower_mark_eV": -5.1, "upper_mark_eV": -1.0}}, "shares_within_0.3_eV_of_the_valence_band_top_percent": {"O 2p": 62, "Pb 6s": 25, "Pb 6p": 10, "Cr 3d": 2, "the rest": 2}, "shares_within_0.3_eV_of_the_conduction_band_bottom_percent": {"Cr 3d": 53, "O 2p": 32, "Pb 6p": 10, "the rest": 4}, "shares_of_the_highest_filled_state_percent": {"O 2p": 59, "Pb 6s": 29, "Pb 6p": 9, "Cr 3d": 1, "the rest": 2}, "shares_of_the_lowest_empty_state_percent": {"Cr 3d": 52, "O 2p": 27, "Pb 6p": 16, "the rest": 5}}, "structure": {"cell": {"a": 13.994, "b": 5.705, "c": 7.16, "beta": 114.59}, "sites": [["Pb", "4i", 0.0197, 0, 0.2656], ["Pb", "4i", 0.3576, 0, 0.8897], ["Cr", "4i", 0.3298, 0, 0.3394], ["O", "4g", 0, 0.2478, 0], ["O", "4i", 0.2044, 0, 0.2944], ["O", "4i", 0.403, 0, 0.5897], ["O", "8j", 0.1458, 0.2681, 0.7692]], "relaxed_in": "r²SCAN", "starting_structure": "a measured one from the Crystallography Open Database"}, "ground_state": {"method": "r²SCAN", "program": "our DFT code", "energy_above_hull_meV_per_atom": 0, "magnetic_order": "none"}, "run_times": {"this_property": ["Our DFT code, r²SCAN single point with density of states (16 atoms, 100 k-points, 1,089-point k-mesh for the density of states): 37 s on 16 vCPUs (AMD EPYC)."]}}